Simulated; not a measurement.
{"formula": "LaAsS", "space_group": "Pnma", "property": "Bader charges", "method": {"name": "r²SCAN, with Bader's analysis of the density", "program": "our DFT code", "known_error": "In our tests on over 100 crystals, our DFT code's and VASP's mean charges of an element differed by 0.01 e in the median, and by about 0.3 e at most, in perchlorates, where our DFT code's match a calculation with all the electrons."}, "notes": ["A Bader charge is not an oxidation state: in a salt it's usually smaller, and in an alloy it also counts how the atoms share the space.", "Our own script averages the atoms' charges, and gives any maximum of the density on a bond between two like atoms of a non-metal or metalloid to those atoms.", "Electrons between the atoms, as in an electride, count as an atom's unless the density has a maximum there."], "caution": "The crystal's structure or ground state is in some doubt; see the notes after the results.", "values": {"mean_charges_e": {"La": 1.82, "As": -0.53, "S": -1.29}, "mean_basin_volumes_Å3": {"La": 20.5, "As": 24.9, "S": 26.7}}, "structure": {"cell": {"a": 17.788, "b": 3.972, "c": 4.08}, "sites": [["La", "4c", 0.1464, 0.25, 0.2299], ["As", "4c", 0.0025, 0.25, 0.6982], ["S", "4c", 0.3142, 0.25, 0.2328]], "relaxed_in": "r²SCAN", "starting_structure": "a calculated one from the Materials Project"}, "ground_state": {"method": "r²SCAN", "program": "our DFT code", "energy_above_hull_meV_per_atom": 0, "magnetic_order": "none"}, "notes_on_the_results": {"notes": ["The remaining notes are on the crystal's structure and ground state.", "Learned potentials relaxed some other structures of this formula and put them higher, and DFT didn't calculate them, so one may still be lower.", "The ground state's bands, in r²SCAN, touch or overlap only slightly, and that functional can close a real gap."]}, "run_times": {"this_property": ["Our DFT code, r²SCAN single point with Bader charges (12 atoms, 160 k-points): 14 s on 4 vCPUs (AMD EPYC)."]}}